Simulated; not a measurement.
{"formula": "C2H3KS3", "space_group": "P2_1/c", "property": "Bader charges", "method": {"name": "r²SCAN+rVV10, with Bader's analysis of the density", "program": "our DFT code", "known_error": "In our tests on over 100 crystals, our DFT code's and VASP's mean charges of an element differed by 0.01 e in the median, and by about 0.3 e at most, in perchlorates, where our DFT code's match a calculation with all the electrons."}, "notes": ["Sites are numbered by element in the order of the structure's list, and are given only where an element's atoms differ by 0.05 e or more.", "A Bader charge is not an oxidation state: in a salt it's usually smaller, and in an alloy it also counts how the atoms share the space.", "Our own script averages the atoms' charges, and gives any maximum of the density on a bond between two like atoms of a non-metal or metalloid to those atoms.", "The remaining notes are on the crystal's structure and ground state.", "The gap in r²SCAN+rVV10 is typically 20 to 30% too narrow, by our tests."], "values": {"mean_charges_e": {"K": 0.83, "C": -0.44, "H": 0.08, "S": -0.06}, "charges_of_unlike_sites_e": {"C1": -0.7, "C2": -0.17, "S1": -0.26, "S2": 0.09, "S3": -0.02}, "mean_basin_volumes_Å3": {"K": 21.2, "C": 11.4, "H": 6.5, "S": 30.5}}, "structure": {"cell": {"a": 7.552, "b": 6.519, "c": 12.718, "beta": 91.39}, "sites": [["K", "4e", 0.0022, 0.1793, 0.1181], ["C", "4e", 0.2067, 0.1964, 0.3835], ["C", "4e", 0.4541, 0.5388, 0.1656], ["H", "4e", 0.3879, 0.0315, 0.7319], ["H", "4e", 0.4165, 0.0383, 0.5923], ["H", "4e", 0.4216, 0.7014, 0.1603], ["S", "4e", 0.0189, 0.679, 0.1285], ["S", "4e", 0.3122, 0.0096, 0.3078], ["S", "4e", 0.3205, 0.1297, 0.9548]], "relaxed_in": "r²SCAN+rVV10", "starting_structure": "a measured one from the Crystallography Open Database"}, "ground_state": {"method": "r²SCAN+rVV10", "program": "our DFT code", "energy_above_hull_meV_per_atom": 99, "magnetic_order": "none"}, "run_times": {"this_property": ["Our DFT code, r²SCAN+rVV10 single point with Bader charges (36 atoms, 64 k-points): 22 s on 16 vCPUs (AMD EPYC)."]}}